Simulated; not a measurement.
{"formula": "Rh", "space_group": "Fm-3m", "property": "sound speeds, the Debye temperature, and rough estimates of the thermal conductivity", "method": {"name": "Christoffel's equation for sound, starting from the crystal as relaxed in MS2", "program": "VASP 6.6.1", "run_in": "MS2", "by_quantity": ["Debye temperature, longitudinal speed of sound, transverse speed of sound: MS2, from the elastic constants"], "in_general": "The elastic constants, from strained cells in the ground state's own method, give the speeds and the Debye temperature. Cahill's model gives the conductivity of a glass, and Slack's formula a rough one for the crystal, with no scattering calculated and the anharmonicity guessed from Poisson's ratio. In our test on 51 measured crystals, with r²SCAN's elastic constants, Slack's was typically off by a factor of 2.6, either way. The ground state's own program gives the stresses. Our own scripts fit the elastic constants to them, and apply the published formulas."}, "values": {"longitudinal_sound_speed_of_a_polycrystal_in_km/s": 6.48, "shear_sound_speed_of_a_polycrystal_in_km/s": 3.72, "Debye_mean_of_the_sound_speeds_in_km/s": 4.12, "highest_sound_speed_in_any_direction_in_km/s": 6.76, "lowest_sound_speed_in_any_direction_in_km/s": 3.25, "acoustic_impedance_of_a_polycrystal_in_MRayl": 81.8, "Debye_temperature_from_the_elastic_constants_in_K": 514, "least_lattice_thermal_conductivity_at_300_K_by_Cahill's_model_in_W/(m_K)": 1.14, "lattice_thermal_conductivity_at_300_K_by_Slack's_formula_in_W/(m_K)": null}, "structure": {"cell": {"a": 3.784}, "sites": [["Rh", "4a", 0, 0, 0]], "relaxed_in": "MS2", "starting_structure": "a measured one from the Crystallography Open Database"}, "notes_on_the_results": {"notes": ["Sound, from the elastic constants by VASP's MS2: in a polycrystal 6.48 km/s lengthwise and 3.72 in shear, from a bulk modulus of 297 GPa, a shear modulus of 175 GPa and a density of 12.61 g/cm³. Its acoustic impedance is 81.8 MRayl.", "The three waves' speeds in km/s are 6.13, 4.08 and 4.08 along a. Over all directions they range from 3.25 to 6.76.", "Debye temperature: 514 K, from a mean speed of 4.12 km/s, which is over the single crystal's directions and weights the slowest waves most.", "Cahill's model gives 1.14 W/(m K) at 300 K for the conductivity that its lattice would have as a glass, which is roughly the least that it could have.", "In MS2 it is a metal, whose electrons carry and scatter heat, so Slack's estimate is left out."]}, "run_times": {"this_calculation": ["The learned potential PET-OMat, finite-difference Hessian to precondition DFT's relaxation, 2 runs (1 atom): 1 s each on 4 vCPUs (AMD EPYC).", "VASP, MS2 relaxation in a fixed cell for the elastic constants, 2 runs (1 atom, 30×30×30 k-mesh, 1 step): 2.7 to 2.8 min each on 16 vCPUs (AMD EPYC).", "Together these used 87 vCPU-minutes."]}}